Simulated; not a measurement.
{"formula": "Pb3O(BO3)F", "space_group": "Pbcm", "property": "relaxed structure and formation energy", "method": {"name": "r²SCAN+rVV10", "program": "dft", "known_error": "On layered crystals in our tests, it missed measured formation enthalpies by 0.08 eV per atom and volumes by 1.9% on average. Its competing phases and elements may have used any of our builds. Put on one zero, their energies agreed within 0.13 meV per atom in nine of ten, but about one magnetic run in fifty ended in another state."}, "notes": ["A learned potential took the relaxation's first steps, and DFT finished it. No distortion of lower symmetry was looked for, except any that an order of spins or orbitals brings, so the crystal may be unstable against one.", "The values with spin–orbit coupling rest on a further run, with no atom moved. All the others leave it out. In our tests on four compounds of Pb, formation energies lay 0.12 eV per atom below measured enthalpies on average without the coupling, and 0.03 below with it.", "The hull is built from a list of measured and predicted phases of these elements, in the same method. Most of those were relaxed by a learned potential and then loosely by DFT, which in a few left the potential's cell as it was.", "Without spin–orbit coupling, which lowers free atoms of Tl, Pb, Bi and Po, the cohesive energy is too high.", "A label such as Pb1 counts that element's sites, in the structure's order.", "The formation energy is relative to fcc Pb, α-rhombohedral B, O₂ molecules and F₂ molecules.", "Our list of phases has no other structure of this formula, so none was compared.", "The gap in r²SCAN+rVV10 is typically 20 to 30% too narrow, by our tests.", "With spin–orbit coupling a gap in r²SCAN+rVV10 is usually too narrow, so it needn't be nearer the real one than the gap without."], "caution": "Some of these results are doubtful; see the notes after them.", "structure": {"cell": {"a": 7.541, "b": 6.449, "c": 11.978}, "sites": [["Pb", "4d", 0.1105, 0.0579, 0.25], ["Pb", "8e", 0.3349, 0.5326, 0.1052], ["B", "4c", 0.0237, 0.25, 0], ["O", "4c", 0.2066, 0.25, 0], ["O", "4d", 0.1907, 0.418, 0.25], ["O", "8e", 0.0671, 0.7047, 0.097], ["F", "4d", 0.4324, 0.7978, 0.25]], "relaxed_in": "r²SCAN+rVV10", "before_relaxation": {"source": "a calculated one from the Materials Project", "space_group": "Pbcm", "cell": {"a": 7.777, "b": 6.63, "c": 12.159}, "sites": [["Pb", "4d", 0.1064, 0.0617, 0.25], ["Pb", "8e", 0.3295, 0.5303, 0.1048], ["B", "4c", 0.0209, 0.25, 0], ["O", "4c", 0.2004, 0.25, 0], ["O", "4d", 0.1922, 0.414, 0.25], ["O", "8e", 0.0677, 0.7029, 0.0959], ["F", "4d", 0.4238, 0.7994, 0.25]]}}, "values": {"formation_energy_eV_per_atom": -1.898, "energy_above_hull_meV_per_atom": 4, "cohesive_energy_eV_per_atom": 5.0, "band_gap_eV": 2.57, "gap_is_direct": true, "least_direct_gap_eV": 2.57, "density_g_per_cm3": 8.16, "volume_Å3_per_atom": 16.18, "magnetic_order": "none", "formation_energy_with_spin_orbit_eV_per_atom": -1.805, "band_gap_with_spin_orbit_eV": 2.45, "least_direct_gap_with_spin_orbit_eV": 2.45, "dimensions_of_bonding": 3, "is_polar": false, "nearest_neighbours_Å": {"B–O": 1.38, "Pb–O": 2.18, "Pb–F": 2.54}, "neighbours": {"Pb1": "6 O (4 at 2.40 to 2.46 and 2 at 2.94 Å) and 1 F at 2.95 Å [2 more O at 3.32 Å]", "Pb2": "3 O (1 at 2.18, 1 at 2.31 and 1 at 2.42 Å) and 2 F at 2.54 and 2.89 Å", "B": "3 O at 1.38 Å", "O1": "1 B at 1.38 Å and 2 Pb at 2.42 Å", "O2": "4 Pb (2 at 2.18, 1 at 2.40 and 1 at 2.44 Å)", "O3": "1 B at 1.38 Å and 3 Pb (1 at 2.31, 1 at 2.46 and 1 at 2.94 Å)", "F": "5 Pb (2 at 2.54, 2 at 2.89 and 1 at 2.95 Å, the nearest two 86° apart)"}, "shortest_distances_of_other_pairs_Å": {"Pb–B": 3.23, "Pb–Pb": 3.47}, "lowest_mixture_of_other_formulas": [{"formula": "Pb2B2O5", "space_group": "P1", "share_of_atoms": 0.5, "formation_energy_eV_per_atom": -2.091, "structure_is_from": "the Materials Project"}, {"formula": "Pb2OF2", "space_group": "P4_2/nmc", "share_of_atoms": 0.278, "formation_energy_eV_per_atom": -2.064, "structure_is_from": "the Materials Project"}, {"formula": "PbO", "space_group": "P4/nmm", "share_of_atoms": 0.222, "formation_energy_eV_per_atom": -1.271, "structure_is_from": "the Materials Project"}], "energy_above_that_mixture_meV_per_atom": 4}, "notes_on_the_results": {"notes": ["Through its 6 O and 1 F, Pb1 shares faces with 2 Pb, edges with 4 Pb, and corners with 4 Pb and 4 B. Through its 3 O and 2 F, Pb2 shares a face with 1 Pb, edges with 2 Pb, and corners with 7 Pb (Pb–O/F–Pb 97 to 159°) and 2 B. Through its 3 O, B shares corners with 8 Pb.", "The relaxed crystal is itself among the listed phases, one from the Materials Project, and the Materials Project or the COD lists a sample in its space group.", "No moments survive from a start with parallel spins.", "The band gap is direct, at Γ.", "Its band edges weren't searched for again with spin–orbit coupling, so its gap with that may be too wide."]}, "run_times": {"relaxation_and_ground_state": ["The learned potential PET-MAD, first guess at the structure, which DFT may not use (36 atoms): 14 s on 4 vCPUs (Intel Xeon).", "r²SCAN+rVV10 single point (36 atoms, 18 k-points, spin-polarised): 16 s on 16 vCPUs (AMD EPYC).", "r²SCAN+rVV10 single point (36 atoms, 12 k-points): 16 s on 4 vCPUs (AMD EPYC).", "r²SCAN+rVV10 relaxation, 2 runs (36 atoms): 24 s (90 k-points, 2 steps) and 29 s (18 k-points, 10 steps) on 16 vCPUs (AMD EPYC).", "r²SCAN+rVV10 single point with band energies, 3 runs (36 atoms, 18 k-points): from 10 s (bands at 6 k-points) to 31 s (bands at 54 k-points) on 16 vCPUs (AMD EPYC), summing to 55 s.", "r²SCAN+rVV10+SOC single point with band energies (36 atoms, 12 k-points, bands at 13 k-points): 31 s on 16 vCPUs (AMD EPYC).", "Together these used 43 vCPU-minutes."]}}